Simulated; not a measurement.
{"formula": "AgGaSnTe4", "space_group": "I-4", "property": "band gap under pressure", "method": {"name": "r²SCAN+rVV10, from cells of slightly less and more volume with the shape and atoms relaxed, at 0 K", "program": "dft", "known_error": "In our tests of r²SCAN on nine mostly stiff crystals without moments, the gap's dE/d ln V was on average 1.0 eV from the measured one and its dE/dP 7 meV per GPa, though a soft crystal's error per GPa can be many times that."}, "notes": ["The slopes leave out spin–orbit coupling, which can change them.", "The remaining notes are on the crystal's structure and ground state.", "r²SCAN+rVV10 puts Cu's and Ag's filled d levels too high, so such a compound's gap is typically 0.6 to 1.1 eV too narrow, and can close.", "With spin–orbit coupling a gap in r²SCAN+rVV10 is usually too narrow, so it needn't be nearer the real one than the gap without."], "caution": "Some of these results are doubtful; see the notes after them.", "values": {"gap_slope_with_pressure_meV_per_GPa": -119, "gap_slope_with_log_volume_eV": 3.57, "least_direct_gap_slope_with_log_volume_eV": -0.75, "hydrostatic_bulk_modulus_GPa": 30.1}, "structure": {"cell": {"a": 6.221, "c": 11.883}, "sites": [["Ag", "2a", 0, 0, 0], ["Ga", "2c", 0, 0.5, 0.25], ["Sn", "2b", 0, 0, 0.5], ["Te", "8g", 0.2374, 0.2626, 0.6422]], "relaxed_in": "r²SCAN+rVV10", "starting_structure": "a guess, made by putting other elements into another crystal's structure, and relaxing or resizing it with learned potentials"}, "ground_state": {"method": "r²SCAN+rVV10", "program": "dft", "energy_above_hull_meV_per_atom": 11, "band_gap_eV": 0.8, "band_gap_with_spin_orbit_eV": 0.57, "magnetic_order": "none"}, "notes_on_the_results": {"notes": ["With 2% less and more volume (steps of 0.02 in ln V), and the shape and atoms relaxed, the pressure changes by +0.64 and −0.57 GPa, which is a bulk modulus of 30.1 GPa. Each 1% of volume changes a by 0.43% and c by 0.15%.", "The r²SCAN+rVV10 gap changes by −72 meV when squeezed and by +71 meV when stretched, so dE/d ln V is 3.57 eV and dE/dP is −118.7 meV per GPa.", "The least direct gap changes by +15 meV when squeezed and by −15 meV when stretched, so its dE/d ln V is −0.75 eV and its dE/dP is 24.8 meV per GPa.", "A slope of under 1 eV in the volume is within the method's error, so even its sign is unsure."]}, "run_times": {"this_property": ["r²SCAN+rVV10 relaxation in a fixed cell, 5 runs (7 atoms, 200 k-points): from 10 s (1 step) to 16 s (4 steps) on 16 vCPUs (AMD EPYC), summing to 61 s.", "r²SCAN+rVV10 single point with band energies, 3 runs (7 atoms, 5×5×5 k-mesh, bands at 37 k-points): 16 to 18 s each on 4 vCPUs (AMD EPYC), summing to 52 s.", "Together these used 20 vCPU-minutes."]}}